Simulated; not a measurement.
{"formula": "IrGaGe", "space_group": "F-43m", "property": "relaxed structure and formation energy", "method": {"name": "r²SCAN", "program": "dft", "known_error": "On alloys and other crystals with few anions or none in our tests, it missed measured formation enthalpies by 0.05 eV per atom and volumes by 1.5% on average. Its competing phases and elements may have used any of our builds. Put on one zero, their energies agreed within 0.13 meV per atom in nine of ten, but about one magnetic run in fifty ended in another state."}, "notes": ["A learned potential took the relaxation's first steps, and DFT finished it. No distortion of lower symmetry was looked for, except any that an order of spins or orbitals brings, so the crystal may be unstable against one.", "The values with spin–orbit coupling rest on a further run, with no atom moved. All the others leave it out.", "The hull is built from a list of measured and predicted phases of these elements, in the same method. Most of those were relaxed by a learned potential and then loosely by DFT, which in a few left the potential's cell as it was.", "In our tests the cohesive energies of 22 transition metals missed by 0.4 eV per atom on average, and a compound carries its elements' errors in proportion.", "The states at the Fermi level are averaged over about 0.1 eV.", "The formation energy is relative to fcc Ir, α-Ga and diamond Ge.", "Our list of phases has no other structure of this formula, so none was compared."], "values": {"formation_energy_eV_per_atom": -0.299, "energy_above_hull_meV_per_atom": 115, "cohesive_energy_eV_per_atom": 4.91, "band_gap_eV": 0.0, "states_at_fermi_level_per_eV_per_atom": 0.55, "unenhanced_sommerfeld_coefficient_mJ_per_K2_per_mol_of_atoms": 1.31, "density_g_per_cm3": 10.83, "volume_Å3_per_atom": 17.09, "magnetic_order": "none", "formation_energy_with_spin_orbit_eV_per_atom": -0.292, "band_gap_with_spin_orbit_eV": 0.0, "states_at_fermi_level_with_spin_orbit_per_eV_per_atom": 0.55, "dimensions_of_bonding": 3, "is_polar": false, "nearest_neighbours_Å": {"Ir–Ga": 2.55, "Ir–Ge": 2.55}, "neighbours": {"Ir": "4 Ge at 2.55 Å and 4 Ga at 2.55 Å", "Ga": "4 Ir at 2.55 Å and 6 Ge at 2.95 Å", "Ge": "4 Ir at 2.55 Å and 6 Ga at 2.95 Å"}, "lowest_mixture_of_other_formulas": [{"formula": "Ir3Ga2Ge5", "space_group": "I4/mmm", "share_of_atoms": 0.606, "formation_energy_eV_per_atom": -0.361, "structure_is_from": "our own calculations"}, {"formula": "Ir3Ga5", "space_group": "P-4n2", "share_of_atoms": 0.339, "formation_energy_eV_per_atom": -0.517, "structure_is_from": "the Materials Project"}, {"formula": "Ir4Ge5", "space_group": "P-4c2", "share_of_atoms": 0.054, "formation_energy_eV_per_atom": -0.355, "structure_is_from": "the Materials Project"}], "energy_above_that_mixture_meV_per_atom": 115}, "structure": {"cell": {"a": 5.898}, "sites": [["Ir", "4a", 0, 0, 0], ["Ga", "4c", 0.25, 0.25, 0.25], ["Ge", "4d", 0.75, 0.75, 0.75]], "relaxed_in": "r²SCAN", "before_relaxation": {"source": "a calculated one from the Alexandria database", "space_group": "F-43m", "cell": {"a": 5.967}, "sites": [["Ir", "4a", 0, 0, 0], ["Ga", "4c", 0.25, 0.25, 0.25], ["Ge", "4d", 0.75, 0.75, 0.75]]}}, "notes_on_the_results": {"notes": ["No lower state came from starting with parallel or opposed spins."]}, "run_times": {"relaxation_and_ground_state": ["The learned potential PET-MAD, first guess at the structure, which DFT may not use (3 atoms): 14 s on 4 vCPUs (Intel Xeon).", "r²SCAN single point, 8 runs: from 4 s (3 atoms, 9×9×9 k-mesh, light settings) to 13 s (6 atoms, 432 k-points, spin-polarised, light settings) on 4 vCPUs, summing to 57 s.", "r²SCAN relaxation, 2 runs (3 atoms, 5 steps): 6 s (9×9×9 k-mesh) and 13 s (16×16×16 k-mesh) on 4 vCPUs.", "r²SCAN single point with band energies (3 atoms, 1,024 k-points, bands at 145 k-points): 5 s on 4 vCPUs (AMD EPYC 9R45).", "r²SCAN single point with density of states (3 atoms, 14×14×14 k-mesh): 7 s on 4 vCPUs (AMD EPYC 9R45).", "r²SCAN+SOC single point with density of states (3 atoms, 14×14×14 k-mesh): 15 s on 4 vCPUs (Intel Xeon 6975P-C).", "Together these used 7.8 vCPU-minutes."]}}